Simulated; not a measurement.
{"formula": "ScTaO4", "space_group": "P2_1/c", "property": "lattice thermal conductivity", "of": {"temperature_K": 300}, "method": {"name": "the phonons' Boltzmann equation with three-phonon, four-phonon and isotope scattering, and wave-like tunnelling between branches, on forces from r²SCAN", "program": "The DFT code, phono3py 4.13 and FourPhonon 1.3, with our own scripts for the force constants", "known_error": "In our test of r²SCAN near 300 K on 44 crystals that are bonded in three dimensions, it lay typically 13% above single crystals' measured values and 50% above polycrystals', and one in ten was off by a factor of 2."}, "notes": ["The crystal is taken as perfectly ordered, and any mixing of its elements on one kind of site, as in a solid solution, would usually lower the conductivity, and greatly if their masses differ widely.", "The conductivity is a mean over directions, for the perfect lattice as it is at 0 K, whether or not that survives to this temperature.", "The force constants were fitted to the forces in 118 randomly displaced supercells, with Born charges found by perturbation theory with r²SCAN.", "The strongest bonds set the cubic forces' share, which says little of a loosely held atom.", "The carriers' medians are weighted by the heat that each mode carries, and that of the free path needn't be the product of the other two. These medians follow whichever modes still carry the heat, so more scattering can raise them.", "Branches are counted from the lowest at each wavevector.", "The phonons' mesh has 729 wavevectors, and a listed mode's share of the heat is that of all its equivalent wavevectors together. The modes nearest Γ also stand for the longer waves that the mesh misses, so their shares, and those of the lowest frequencies, depend on the mesh.", "Tunnelling between branches is in the conductivity, and is left out of the shares of the heat and of the medians.", "The grains' walls are taken to scatter every phonon. The values by axis within one grain have the bulk crystal's tunnelling.", "Wavevectors q are in the reciprocal axes of the conventional cell.", "The values leave out spin–orbit coupling.", "The remaining notes are on the crystal's structure and ground state.", "In a wide-gap oxide of Ti, V, Nb, Ta, Mo or W, the gap in r²SCAN is typically 0 to 15% below the measured edge of absorption, by our tests."], "values": {"conductivity_W_per_m_K": 9.1, "conductivity_by_axis_W_per_m_K": {"a": 7.2, "b": 8.4, "c": 11}, "principal_conductivities_W_per_m_K": [7.2, 8.4, 12], "isotopically_pure_conductivity_W_per_m_K": 9.2, "conductivity_in_100_nm_grains_W_per_m_K": 6.7, "conductivity_by_axis_within_one_100_nm_grain_W_per_m_K": {"a": 5.2, "b": 6.2, "c": 8.3}, "frequency_below_which_heat_is_carried_in_100_nm_grains_cm-1": {"50%": 103, "90%": 266}, "percent_of_heat_by_the_lowest_three_branches_in_100_nm_grains": 56, "lattice_thermal_diffusivity_mm2_per_s": 3.5, "isochoric_heat_capacity_MJ_per_m3_K": 2.64, "heat_carriers": {"median_free_path_nm": 18, "median_speed_km_per_s": 3.3, "median_lifetime_ps": 5.5, "percent_of_heat_capacity_that_carries_half_the_heat": 2.1}, "frequency_below_which_heat_is_carried_cm-1": {"50%": 84, "90%": 229}, "percent_of_heat_by_frequency_cm-1": {"0 to 50": 23, "50 to 100": 37, "100 to 150": 19, "150 to 200": 9, "200 to 250": 4, "250 to 300": 3, "300 to 350": 2, "over 350": 4}, "percent_of_heat_by_branch": {"1": 27, "2": 21, "3": 18, "4": 5, "5": 5, "6": 4, "7 to 36": 19}, "modes_that_carry_the_most_heat": [{"branch": 3, "at": "q = (1/9, 0, 0)", "equivalent_wavevectors": 2, "frequency_cm-1": 53, "speed_km_per_s": 7.5, "lifetime_ps": 29, "percent_of_heat": 2.5}, {"branch": 1, "at": "q = (0, 1/9, 0)", "equivalent_wavevectors": 2, "frequency_cm-1": 30, "speed_km_per_s": 3.7, "lifetime_ps": 88, "percent_of_heat": 2.3}, {"branch": 1, "at": "q = (1/9, 0, −1/9)", "equivalent_wavevectors": 2, "frequency_cm-1": 30, "speed_km_per_s": 3.7, "lifetime_ps": 100, "percent_of_heat": 2.2}, {"branch": 1, "at": "q = (1/9, 1/9, 0)", "equivalent_wavevectors": 4, "frequency_cm-1": 35, "speed_km_per_s": 4.1, "lifetime_ps": 43, "percent_of_heat": 2.1}, {"branch": 3, "at": "q = (0, 0, 1/9)", "equivalent_wavevectors": 2, "frequency_cm-1": 54, "speed_km_per_s": 7.5, "lifetime_ps": 23, "percent_of_heat": 2.0}, {"branch": 1, "at": "q = (0, 0, 1/9)", "equivalent_wavevectors": 2, "frequency_cm-1": 29, "speed_km_per_s": 3.9, "lifetime_ps": 83, "percent_of_heat": 1.9}, {"branch": 3, "at": "q = (0, 1/9, 0)", "equivalent_wavevectors": 2, "frequency_cm-1": 48, "speed_km_per_s": 5.9, "lifetime_ps": 19, "percent_of_heat": 1.3}, {"branch": 2, "at": "q = (1/9, 1/9, −1/9)", "equivalent_wavevectors": 4, "frequency_cm-1": 41, "speed_km_per_s": 3.3, "lifetime_ps": 41, "percent_of_heat": 1.3}], "heat_capacity_weighted_anharmonic_linewidth_percent_of_frequency": 2.3, "cubic_forces_at_classical_thermal_displacements_percent_of_harmonic": 14, "four_phonon_percent_of_heat_carrying_phonons_scattering": 9, "tunnelling_percent_of_conductivity": 5}, "structure": {"cell": {"a": 5.706, "b": 4.775, "c": 5.677, "beta": 112.93}, "sites": [["Sc", "2a", 0, 0, 0], ["Ta", "2d", 0.5, 0, 0.5], ["O", "4e", 0.1681, 0.1828, 0.3642], ["O", "4e", 0.3626, 0.707, 0.6682]], "relaxed_in": "r²SCAN", "starting_structure": "a calculated one from the Alexandria database"}, "ground_state": {"method": "r²SCAN", "program": "dft", "energy_above_hull_meV_per_atom": 27, "magnetic_order": "none"}, "notes_on_the_results": {"notes": ["The direction of the lowest principal value lies 4° from a.", "The conductivity would be 10% higher without four-phonon scattering, and unchanged in the relaxation-time approximation.", "Our own correction for the longest sound waves, which phono3py's mesh samples poorly, gives 10% of the conductivity.", "Tunnelling isn't calculated again for the mean values without four-phonon scattering, with one isotope of each element and in grains, but is held at 0.46 W/(m K).", "By the fitted force constants, the lowest optical mode at Γ is 84 cm⁻¹, with 74% of its kinetic energy on Ta, 14% on Sc and 12% on O; and the lowest mode of the waves that double the cell, at q = (1/2, 1/2, 1/2), is 50 cm⁻¹, with 93% of its kinetic energy on Ta.", "A separate calculation of its harmonic spectrum, by frozen waves, found no imaginary mode at its own wavevectors.", "The remaining notes are on the crystal's structure and ground state.", "The crystal lies 27 meV per atom above another structure of this formula, one from the Materials Project in space group P2/c."]}, "run_times": {"this_property": ["Drawing of randomly displaced supercells: 2 s on 4 vCPUs (Intel Xeon).", "r²SCAN single point, 76 runs: from 12 s (48 atoms, 4 k-points) to 37 s (60 atoms, 6 k-points) on 4 vCPUs (AMD EPYC), summing to 29 min.", "r²SCAN single point, 46 runs: from 10 s (48 atoms, 12 k-points) to 22 s (60 atoms, 12 k-points) on 16 vCPUs, summing to 11 min.", "r²SCAN DFPT permittivity and Born charges with their ground state (12 atoms, 64 k-points, further k-points of its own for the field's response): 13 s on 16 vCPUs (AMD EPYC).", "phono3py and FourPhonon, phonon Boltzmann transport with three-phonon scattering and randomly sampled four-phonon processes, after a fit of force constants to given forces (12 atoms, 729 three-phonon q-points): 6.5 min on 16 vCPUs (AMD EPYC).", "Together these used 6.7 vCPU-hours."]}}